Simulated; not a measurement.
{"formula": "RbLiCdS2", "space_group": "I-4m2", "property": "band gap", "method": {"name": "HSE06, without phonons or spin–orbit coupling, but for the values that name the coupling", "program": "dft", "known_error": "In our tests on 150 semiconductors to which it gave 1 to 4 eV, HSE06 missed the measured gap by 0.3 eV on average, and was up to about 1 eV too narrow in ionic ones."}, "structure": {"cell": {"a": 4.166, "c": 13.689}, "sites": [["Rb", "2a", 0, 0, 0], ["Li", "2c", 0, 0.5, 0.25], ["Cd", "2d", 0, 0.5, 0.75], ["S", "4e", 0, 0, 0.3556]], "relaxed_in": "r²SCAN+rVV10", "starting_structure": "a calculated one, made by putting other elements into a structure from the Materials Project or the Crystallography Open Database and relaxing it with the learned potential PET-OMat"}, "values": {"band_gap_eV": 3.06, "gap_type": "direct", "valence_top_at": "Γ", "conduction_bottom_at": "Γ", "least_direct_gap_eV": 3.06, "band_gap_with_spin_orbit_eV": 3.06}, "ground_state": {"method": "r²SCAN+rVV10", "program": "dft", "energy_above_hull_meV_per_atom": 0, "band_gap_eV": 2.51, "magnetic_order": "none"}, "notes_on_the_results": {"notes": ["Spin–orbit coupling doesn't change the gap in r²SCAN on this structure, and so is taken not to change HSE06's."]}, "run_times": {"this_property": ["HSE06 single point (5 atoms, 72 k-points): 13 s on 16 vCPUs (Intel Xeon).", "r²SCAN single point, 2 runs (5 atoms): 5 s (72 k-points) and 8 s (400 k-points) on 4 vCPUs (Intel Xeon).", "r²SCAN single point with band energies, 2 runs (5 atoms, 72 k-points): 3 s (bands at 3 k-points) and 7 s (bands at 54 k-points) on 4 vCPUs (Intel Xeon).", "r²SCAN+SOC single point with band energies (5 atoms, 72 k-points, with a search for the band edges over many further k-points): 10 s on 16 vCPUs (Intel Xeon).", "Together these used 7.7 vCPU-minutes.", "Of these, the runs added for a study of the band edges with spin–orbit coupling (methods run: r²SCAN, r²SCAN+SOC) used 4.2 vCPU-minutes.", "A calculation may also rest on runs that weren't added for it."]}}